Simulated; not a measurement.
{"subject": "Segregation of C to the coincidence interface of Mo(110) with N-terminated WC-type TaN(0001)", "series": ["Guests at the coincidence interface of Mo(110) with N-terminated WC-type TaN(0001), in which the guest changes", "C at the interfaces of Mo (bcc), in which the other material or the faces that meet changes"], "method": "Plane-wave PAW r²SCAN, at a cutoff of 510 eV, with no spin–orbit coupling, zero-point energy or entropy. The periodic cell has 187 sites and one guest for every 1.05 nm² of the interface, 7.7 Å from its images. Its size is fixed, and its second interface, whose atoms are held, is 12.6 Å away across the Mo. The learned potential PET-MAD proposed forms at the interface from 106 starts. r²SCAN relaxed 8 of those forms, mostly the likeliest to be lowest. The perfect crystal, in a cell of 128 sites, was searched likewise. The starts had the guest both on sites and in holes, and an atom that it replaces goes to the perfect crystal. A guest beside a vacancy wasn't tried, and a large one may lie lower there. Nor was it tried on the sites of the TaN or inside that, where it may lie lower. Relaxations ran to 0.015 eV/Å, looser than the program's default, on 3 k-points with a Gaussian smearing of 0.25 eV. Each energy is a single point on 24 k-points, at a smearing of 0.15 eV, with a search for lower electronic states, extrapolated to no smearing. In those the program solves a few k-points and interpolates to the rest, which isn't its default, and the search's trials take a coarser mesh. The other cells' meshes are about as dense. The other methods are such single points on r²SCAN's lowest structures, scaled to their own volume of Mo: PBEsol (480 eV, lengths × 0.9932) and RPBE (480 eV, lengths × 1.008). Neighbours are an element's atoms up to 1.25 times as far as its nearest. A segregation energy is a form's energy less that of the guest's lowest form in the perfect crystal, so a negative one means that the interface binds it. Whether the guest would dissolve or precipitate isn't tested.", "known_errors": "In our tests on 6 cases at interfaces, twice the area moved the lowest segregation energy by 0.04 eV on average (8% of the mean size, and at most 0.11 eV), and the change in the work of separation by 0.07 eV on average (8% of the mean size, and at most 0.18 eV). Harder searches on other potentials found a form over 0.05 eV lower, in the bulk or at the interface, in none of 20 random cases, and on the faces in 4 of 20. None of those tests had a compound wire or SiO2. ", "lab_check": "Too few measurements could be compared to pass or fail our segregation energies at interfaces. Against the only one, a loosely measured enthalpy at Al's interface with Al₂O₃, r²SCAN bound the guest too weakly, by 57% of the measured size.", "clean_interface": {"method": "r²SCAN", "surface_cells_of_wire_and_partner": [15, 14], "angle_between_their_shortest_lattice_vectors_deg": 0.4, "wire_strain_percent": 0, "partner_principal_strains_percent": [1.4, -0.7], "wire_thickness_A": 12.6, "partner_thickness_A": 10.1, "wire_atoms_in_a_full_layer": 15, "wire_atoms_added_at_the_interface": -1, "wires_outer_layers": [{"atoms": 14, "spacing_from_the_partners_first_layer_A": 1.42}], "pairs_across_the_interface": {"Mo-N": {"shortest_A": 2.14, "within_2.7_A": {"pairs_per_nm2": 39.9, "mean_A": 2.22}}, "Mo-Ta": {"shortest_A": 2.81, "within_3.89_A": {"pairs_per_nm2": 13.3, "mean_A": 2.83}}}, "work_of_separation_J_m2": 5.68, "parted_face": "The faces keep the interface's own arrangement or number of atoms, so they aren't both perfect.", "work_of_adhesion_against_a_perfect_face_J_m2": 5.22, "work_of_parting_one_layer_within_the_wire_J_m2": 5.94, "found_by": "learned potentials' searches over translations and the number of the wire's atoms, with the lowest forms relaxed in r²SCAN. The orientation and termination were chosen, and the interface was kept sharp."}, "in_the_perfect_crystal": [{"form": "interstitial", "r²SCAN": {"nearest_site_of_the_clean_cell_A": 1.58, "guest_to_neighbours_A": {"Mo": [1.94, 1.94, 2.18, 2.18, 2.18, 2.18]}, "guest_Voronoi_volume_A3": 9.2, "largest_move_of_the_host_A": 0.37, "guest_Bader_charge_e": -1.55}}, {"form": "in place of Mo", "r²SCAN": {"site_without_the_guest": {"neighbours": "14 Mo at a mean 2.91 Å", "Voronoi_volume_A3": 15.6}, "guest_off_that_site_A": 1.31, "guest_to_neighbours_A": {"Mo": [2.12, 2.12, 2.12, 2.12, 2.12]}, "guest_Voronoi_volume_A3": 13.0, "largest_move_of_the_host_A": 0.28, "guest_Bader_charge_e": -1.35, "above_the_lowest_eV": 1.39}}], "at_the_interface": [{"form": "interstitial, 1.7 Å from the plane", "such_places_per_nm2": 0.95, "r²SCAN": {"nearest_site_of_the_clean_cell_A": 1.84, "guest_to_neighbours_A": {"Mo": [2.06, 2.07, 2.09, 2.09, 2.14, 2.16]}, "guest_Voronoi_volume_A3": 9.3, "largest_move_of_the_host_A": 0.23, "guest_Bader_charge_e": -1.57, "segregation_energy_eV": -2.09}}, {"form": "interstitial, 1.7 Å from the plane", "such_places_per_nm2": 0.95, "r²SCAN": {"nearest_site_of_the_clean_cell_A": 1.94, "guest_to_neighbours_A": {"Mo": [2.07, 2.08, 2.08, 2.08, 2.15, 2.16]}, "guest_Voronoi_volume_A3": 9.3, "largest_move_of_the_host_A": 0.19, "guest_Bader_charge_e": -1.57, "segregation_energy_eV": -2.07}}, {"form": "interstitial, 1.8 Å from the plane", "such_places_per_nm2": 0.95, "r²SCAN": {"nearest_site_of_the_clean_cell_A": 1.76, "guest_to_neighbours_A": {"Mo": [2.05, 2.06, 2.1, 2.1, 2.13, 2.16]}, "guest_Voronoi_volume_A3": 9.3, "largest_move_of_the_host_A": 0.31, "guest_Bader_charge_e": -1.57, "segregation_energy_eV": -2.02}}, {"form": "interstitial, 1.7 Å from the plane", "such_places_per_nm2": 0.95, "r²SCAN": {"nearest_site_of_the_clean_cell_A": 1.87, "guest_to_neighbours_A": {"Mo": [2.05, 2.06, 2.1, 2.1, 2.16, 2.16]}, "guest_Voronoi_volume_A3": 9.4, "largest_move_of_the_host_A": 0.27, "guest_Bader_charge_e": -1.56, "segregation_energy_eV": -1.95}}, {"form": "interstitial, 1.8 Å from the plane", "such_places_per_nm2": 0.95, "r²SCAN": {"nearest_site_of_the_clean_cell_A": 1.83, "guest_to_neighbours_A": {"Mo": [2.0, 2.06, 2.07, 2.07, 2.16, 2.31], "N": [2.64]}, "guest_Voronoi_volume_A3": 9.3, "largest_move_of_the_host_A": 0.22, "guest_Bader_charge_e": -1.51, "segregation_energy_eV": -1.57}}, {"form": "interstitial, 1.8 Å from the plane", "such_places_per_nm2": 0.95, "r²SCAN": {"nearest_site_of_the_clean_cell_A": 1.8, "guest_to_neighbours_A": {"Mo": [1.98, 2.04, 2.09, 2.09, 2.16, 2.36], "N": [2.64]}, "guest_Voronoi_volume_A3": 9.4, "largest_move_of_the_host_A": 0.24, "guest_Bader_charge_e": -1.5, "segregation_energy_eV": -1.54}}], "lowest_form": {"segregation_energy_eV": {"r²SCAN": -2.09, "PBEsol": -1.98, "RPBE": -1.88}, "agreement": "The methods agree on the sign. In r²SCAN, PBEsol and RPBE the interface binds the guest. They span 0.21 eV, or 10% of the largest."}, "cohesion": {"method": "The cell is parted between its two materials by 13 Å of vacuum, with a dipole correction, and relaxed. The change in the work of separation is the guest's energy on the faces less that in its lowest form at the interface (Rice and Wang's measure), so a positive one strengthens it and a negative one embrittles it. This is ideal brittle parting, with no plasticity, and it matters only as far as the guest gathers there. r²SCAN relaxed 15 of the potential's forms on the faces. Places that would also send a loosely bound Mo atom of the face to the perfect crystal aren't counted. The two materials stay joined at the cell's second interface.", "lab_check": "This sort missed its lab check, of the sign of a guest's effect on adhesion. With the guest in the lowest form that counted on either face, r²SCAN (in some cases r²SCAN+rVV10) had the right sign in 12 of 13 cases where it lowers a measured adhesion, and in 6 of 11 where it raises one (3 of 11 before we found values on oxides' faces unsound, and stopped counting them). With the guest kept on the wire's face those were 9 of 13 and 9 of 11. Most of the measurements are loose, and a bare face can be far more reactive than a real one.", "doubts": ["Some of these results are doubtful; see the notes after them."], "with_the_guest_on_the_face_of_the_wire": {"form": "added, 0.2 Å beyond the outermost plane of the face of Mo", "r²SCAN": {"guest_to_neighbours_A": {"Mo": [2.02, 2.02, 2.17, 2.17, 2.37]}, "largest_move_of_the_host_A": 0.5, "guest_Bader_charge_e": -1.41, "change_in_work_function_eV": 0.03, "segregation_energy_eV": -1.99}, "change_in_work_of_separation_eV_per_guest": {"r²SCAN": 0.1, "PBEsol": 0.09, "RPBE": 0.06}, "at_this_coverage": {"r²SCAN": {"J_m2": 0.02, "percent_of_the_clean_work": 0.3}}, "agreement": "The methods agree on the sign. In r²SCAN, PBEsol and RPBE it raises the work of separation of the interface. They span 0.04 eV, or 40% of the largest."}, "with_the_guest_on_the_face_of_the_other_material": {"form": "added, 0.4 Å beyond the outermost plane of the face of TaN", "r²SCAN": {"guest_to_neighbours_A": {"N": [1.39, 1.39, 1.39]}, "largest_move_of_the_host_A": 0.45, "guest_Bader_charge_e": 1.2, "change_in_work_function_eV": -0.14, "segregation_energy_eV": -0.41}, "change_in_work_of_separation_eV_per_guest": {"r²SCAN": 1.68, "PBEsol": 1.48, "RPBE": 1.73}, "at_this_coverage": {"r²SCAN": {"J_m2": 0.26, "percent_of_the_clean_work": 4.5}}, "agreement": "The methods agree on the sign. In r²SCAN, PBEsol and RPBE it raises the work of this parting, which isn't the easiest. They span 0.25 eV, or 14% of the largest."}, "notes_on_the_results": {"doubts": ["Relaxed again without the guest, the host of the form on the Mo ends in another form, 1.39 eV below the clean parted cell in r²SCAN. The guest's energies there count from that host. If it takes that form only once the guest has gone, they're too high by as much.", "So its faces are metastable, and the value of a guest that disturbs them is unsure by up to about 1.5 eV."]}}, "structure": {"about": "The lowest form at the interface, relaxed in r²SCAN, in Å, from the guest outwards. The interface is normal to z.", "cell": [[0.0, 7.718, 0.0], [-13.643, 0.0, 0.0], [0.611, 1.803, 22.695]], "atoms": "C 0.00 0.00 0.00; Mo -1.24 1.01 -1.30; Mo 1.32 -1.20 1.04; Mo -0.22 -1.68 -1.22; Mo 0.17 1.82 1.02; Mo 1.59 0.79 -1.19; Mo -1.82 -0.57 1.02; N 1.50 0.50 2.47; N -0.46 -1.70 2.49; N -1.44 1.08 2.46; Mo 2.58 -1.76 -1.23; Mo 3.18 1.06 1.04; Mo -0.77 -3.28 1.05; Mo -2.94 -1.59 -1.22; Mo 0.72 -0.35 -3.47; Mo -2.74 2.17 1.03; Mo 0.70 3.43 -1.26; Mo -2.04 -0.33 -3.47; Mo -0.19 2.24 -3.47; N 0.51 3.30 2.49; Mo -3.86 1.04 -1.21; Ta 0.19 1.59 3.86; N 2.48 -2.29 2.50; Ta 1.16 -1.17 3.87; Mo -2.01 3.55 -1.22; Ta -1.76 -0.62 3.87; N -3.37 -1.20 2.46; Mo 2.18 3.83 1.06; Mo 4.36 0.96 -1.30; Mo -1.12 -2.91 -3.47; Mo 4.20 -1.80 1.04; Mo -4.65 -0.20 1.02; Mo -3.69 -2.87 1.03; Mo 1.62 -2.91 -3.46; Mo 2.54 2.23 -3.50; Mo 3.43 -0.32 -3.52; N 3.42 2.67 2.46; Mo 3.43 3.44 -1.25; N 4.41 -0.13 2.44; Ta 3.11 1.00 3.86; Mo -2.97 2.28 -3.48; N -2.39 3.80 2.46; Ta -2.73 2.12 3.87; Ta -0.79 -3.37 3.89; N -4.34 1.53 2.45; N 1.48 0.47 5.31; N -1.43 1.02 5.33; N -0.47 -1.73 5.33; Mo 5.29 -1.54 -1.33; Ta 2.14 3.78 3.88; Mo -1.10 0.95 -5.66; Mo -0.18 -1.62 -5.67; Ta 4.10 -1.77 3.86; Mo -4.77 -0.28 -3.47; Mo -3.86 -2.86 -3.46; Mo -5.66 -1.48 -1.21; Mo 1.64 0.98 -5.71; Ta -4.68 -0.12 3.86; Mo 5.14 3.06 1.04; Ta -3.70 -2.86 3.87; Mo -4.74 3.64 -1.20; Mo 6.08 0.25 1.03; Mo -5.61 2.50 1.01; N 0.51 3.22 5.33; N 2.46 -2.30 5.31; Mo 4.35 -2.89 -3.53; N -3.38 -1.20 5.32; Mo 2.54 -1.57 -5.72; Mo -2.94 -1.62 -5.65; N 5.41 -2.93 2.42; Mo 5.25 2.27 -3.52; N -6.28 -0.73 2.43; Mo -6.57 1.11 -1.24; N -5.30 -3.47 2.45; N 3.44 2.65 5.30; N 4.41 -0.11 5.29; Mo -3.85 0.96 -5.68; Ta 0.18 1.56 6.77; N -2.41 3.77 5.33; Ta 1.16 -1.20 6.76; N -4.35 1.55 5.31; Ta -1.76 -0.64 6.78; Mo -5.68 2.29 -3.49; Mo 0.73 -4.18 -5.68; Mo 6.17 -0.29 -3.52; Mo -6.58 -2.51 1.01; Ta 5.07 3.17 3.85; N 6.39 2.02 2.42; Ta 6.04 0.41 3.85; Mo 4.35 1.01 -5.74; Mo 6.18 3.66 -1.28; Mo -2.01 -4.20 -5.65; Ta -5.65 2.62 3.85; Ta 3.11 0.99 6.74; Ta -2.74 2.12 6.77; Mo 3.44 -4.13 -5.74; Mo 5.26 -1.56 -5.75; Mo -6.57 -2.86 -3.51; Mo 0.70 -0.29 -7.95; Ta -6.62 -2.35 3.85; Ta 2.13 3.76 6.75; Ta 4.09 -1.77 6.73; N 5.39 -2.88 5.29; Ta -0.79 4.32 6.78; Mo -2.02 -0.39 -7.86; Mo -0.20 2.26 -7.87; Mo -5.67 -1.58 -5.71; Ta -4.68 -0.10 6.74; Ta -3.71 -2.85 6.76; N -6.30 -0.67 5.29; N -5.33 -3.42 5.30; N 1.49 0.45 8.19; N -0.47 -1.74 8.22; N -1.45 1.02 8.23; Mo -1.11 -2.92 -7.85; Mo -4.76 -4.17 -5.69; N 6.37 2.08 5.29; Mo 1.62 -2.83 -7.98; Mo -2.94 2.15 -7.87; Mo 2.56 2.32 -7.98; Mo 3.47 -0.26 -8.00; Mo -6.58 1.00 -5.73; N 0.51 3.21 8.20; N 2.47 -2.31 8.17; N -3.39 -1.17 8.20; Ta 5.06 3.19 6.72; Ta 6.04 0.43 6.72; Ta -5.66 2.65 6.73; N 3.45 2.64 8.16; Mo -3.84 -3.00 -7.85; Mo -4.73 -0.40 -7.93; N 4.42 -0.12 8.15; N -2.42 3.79 8.22; Mo 6.16 -4.15 -5.74; N -4.37 1.57 8.19; Mo 4.38 -2.83 -7.99; Ta -6.63 -2.32 6.73; Ta 1.19 -1.20 9.66; Ta 0.20 1.56 9.68; Mo 5.29 2.30 -8.00; Ta -1.78 -0.61 9.71; Mo -5.63 2.19 -7.97; Mo 6.20 -0.30 -8.00; Ta 3.14 0.98 9.62; Mo -0.98 1.00 -10.08; N 5.39 -2.88 8.15; Mo -0.24 -1.58 -10.14; Mo 1.67 1.12 -10.09; Ta -2.78 2.16 9.67; N -6.32 -0.66 8.16; Mo 2.52 -1.44 -10.12; N 6.36 2.09 8.15; Ta 2.18 3.74 9.62; Ta 4.11 -1.79 9.60; Mo -2.91 -1.94 -10.01; Ta -0.79 4.32 9.70; N -5.34 4.32 8.17; Ta -3.76 -2.80 9.64; Ta -4.73 -0.06 9.62; Mo -6.54 -2.91 -7.98; Mo -3.63 0.61 -10.15; Mo 0.75 -4.09 -10.08; N 1.58 0.46 10.92; Mo -1.92 -4.33 -10.06; N -0.39 -1.75 10.98; Mo 4.44 1.18 -10.25; N -1.51 1.09 11.09; Ta 5.07 3.17 9.59; Ta 6.02 0.42 9.60; N 0.62 3.20 10.91; N 2.54 -2.32 10.89; Ta -5.70 2.67 9.61; Mo 3.48 -3.93 -10.23; N -3.52 -1.09 11.03; Mo 5.38 -1.48 -10.24; Mo -5.50 -1.79 -10.22; N 3.50 2.63 10.91; N 4.44 -0.18 10.98; N -2.55 3.89 11.03; N -4.46 1.63 11.02; Mo -4.56 -4.46 -10.20; Mo -6.38 0.86 -10.24; Ta 6.98 -2.31 9.60; N 5.40 -2.93 10.99; N -6.36 -0.67 11.01; Mo 6.32 -4.18 -10.24; N 6.34 2.06 11.00; N -5.40 4.33 11.02"}, "run_times": ["relaxations with the learned potential PET-MAD, which propose the guest's sites, 4 runs (128 to 187 atoms): 87 to 583 s each on 16 vCPUs (AMD EPYC).", "r²SCAN relaxation, 13 runs (128 to 188 atoms): 151 to 1,129 s each on 8 vCPUs (AMD EPYC, Intel Xeon).", "r²SCAN single point, with a search for lower electronic states, in the DFT code, 13 runs (128 to 188 atoms): 35 to 203 s each on one H200.", "PBEsol stresses of the perfect crystal, for its lattice, in the DFT code (1 atoms): 5 s on 16 vCPUs (AMD EPYC).", "PBEsol single point, with a search for lower electronic states, in the DFT code, 4 runs (129 to 188 atoms): 27 to 43 s each on one H200.", "PBEsol single point, with a search for lower electronic states, in the DFT code (128 atoms): 269 s on 16 vCPUs (AMD EPYC).", "RPBE stresses of the perfect crystal, for its lattice, in the DFT code (1 atoms): 4 s on 16 vCPUs (AMD EPYC).", "RPBE single point, with a search for lower electronic states, in the DFT code, 4 runs (129 to 188 atoms): 23 to 50 s each on one H200.", "RPBE single point, with a search for lower electronic states, in the DFT code (128 atoms): 164 s on 16 vCPUs (AMD EPYC).", "r²SCAN single point, with a search for lower electronic states, in the DFT code, 4 runs (188 atoms): 1,099 to 1,467 s each on 16 vCPUs (AMD EPYC).", "r²SCAN relaxation, 20 runs (187 to 188 atoms): 19 to 46 s each on one H200.", "r²SCAN relaxation, 10 runs (186 to 188 atoms): 27 to 56 s each on one H100.", "PBEsol single point, with a search for lower electronic states, in the DFT code, 5 runs (187 to 188 atoms): 49 to 55 s each on one H100.", "RPBE single point, with a search for lower electronic states, in the DFT code, 5 runs (187 to 188 atoms): 55 to 61 s each on one H100."]}